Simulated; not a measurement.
{"formula": "MnAlGeO5", "space_group": "Pnnm", "property": "refractive index and optical absorption", "method": {"name": "r²SCAN+U by independent particles, moved to HSE06's gap, without excitons, local fields, phonons or spin–orbit coupling", "program": "dft", "known_error": "We have no test on magnets, and in our tests on 54 other crystals with direct gaps over 1.2 eV, it missed the refractive index measured below the gap by 3% on average."}, "notes": ["In a magnet one shift for all transitions is crude, and those within an ion's own shell, which colour many such crystals, are missing.", "The onsets share the error of HSE06's gap. In our tests on 44 magnetic insulators of 3d metals, HSE06 missed the measured gap, mostly an edge of absorption, by 0.7 eV on average, and was usually too wide.", "Coordinates of k are in the reciprocal axes of the conventional cell.", "The remaining notes are on the crystal's structure and ground state.", "In our tests on oxides, the gap in r²SCAN with a U missed measured ones by 0.5 eV on average, and was about as often too wide as too narrow.", "r²SCAN+U can choose the wrong magnetic order, or give one to a crystal that really has none."], "structure": {"cell": {"a": 8.201, "b": 8.265, "c": 5.746}, "sites": [["Mn", "4e", 0, 0, 0.2439], ["Al", "4g", 0.1207, 0.364, 0], ["Ge", "4g", 0.2501, 0.7478, 0], ["O", "4g", 0.0654, 0.1408, 0], ["O", "4g", 0.0998, 0.5968, 0], ["O", "4g", 0.4345, 0.6371, 0], ["O", "8h", 0.2484, 0.8656, 0.2498]], "relaxed_in": "r²SCAN+U (U = 1.7 eV on Mn)", "starting_structure": "a guess, made by putting other elements into another crystal's structure, and relaxing or resizing it with learned potentials"}, "values": {"refractive_index_at_long_wavelengths": 1.78, "electronic_permittivity": 3.17, "refractive_index_at_589_nm": 1.82, "refractive_index_at_589_nm_by_polarisation": {"along a": 1.74, "along b": 1.83, "along c": 1.88}, "birefringence_at_long_wavelengths": 0.125, "birefringence_at_589_nm": 0.136, "abbe_number": 28, "onset_of_direct_absorption_at_1_per_μm_eV": 3.92, "onset_above_band_gap_eV": 0.18, "onset_of_direct_absorption_at_10_per_μm_eV": 3.93, "direct_absorption_at_589_nm_per_μm": 0, "efficiency_of_an_ideal_solar_cell_0.5_μm_thick_by_direct_absorption_percent": 0.1}, "ground_state": {"method": "r²SCAN+U", "program": "dft", "energy_above_hull_meV_per_atom": 0, "magnetic_order": "antiferromagnetic"}, "notes_on_the_results": {"notes": ["Every transition is moved up by 1.58 eV, which makes the least direct gap 3.92 eV, as in HSE06. The band gap in HSE06 is 3.74 eV, and without phonons nothing is absorbed between the two.", "The transition across r²SCAN+U's least direct gap, at the zone-boundary point k = (0.5, 0.5, 0.5), is weak: its Kane energy 2|p|²/m is 0.52 eV, as a mean over polarisations (0.67 along a, 0.88 along b and 0.00 along c). Several states lie at each end, and the Kane energy is summed over those at one end. The first transition at that point whose mean Kane energy is 1 eV or more lies 1.93 eV higher. But absorption is strong just above that gap, so the transition across the least direct gap doesn't describe the edge.", "The polarisations' onsets lie close together: their spread, from where one reaches 1 per μm to where all do, is 0.05 eV.", "Up to 11 eV, the mean ε₂, smoothed by 0.1 eV, has 5 peaks, of which the lowest in energy and the most prominent are 1.4 at 4.0 eV, 1.3 at 5.9 eV, 3.0 at 6.7 eV and 2.6 at 9.1 eV."]}, "run_times": {"this_property": ["HSE06 single point with band energies (32 atoms, 16 k-points, bands at 1 k-point, spin-polarised): 72 s on 16 vCPUs (AMD EPYC).", "r²SCAN+U single point with independent-particle optics (32 atoms, 120 k-points, 60-point k-mesh for the optics, 232 bands, k·p interpolation between the k-points, spin-polarised): 2.2 min on 16 vCPUs (AMD EPYC).", "r²SCAN+U single point with independent-particle optics (32 atoms, 120 k-points, 1 k-point for the optics, 64 empty bands, spin-polarised): 1.9 min on 16 vCPUs (AMD EPYC).", "Together these used 86 vCPU-minutes."]}}